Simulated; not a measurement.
{"formula": "MgZnSe2", "space_group": "R3m", "property": "self-trapping of a carrier as a small polaron", "of": {"carrier": "hole"}, "method": {"name": "r²SCAN+rVV10 supercell at one k-point, searched from several distortions in PBEsol, with the carrier's self-interaction avoided by taking its energy from an orbital of the distorted, neutral cell and its forces from a run with a twentieth of it, and corrected for the cell's size", "program": "VASP 6.6.1, with our DFT code for the permittivities, and pydefect 0.10.1 for the correction", "known_error": "In 34 cases in oxides and halides, of which only three were free holes, it agreed with measurement on whether a carrier traps itself."}, "notes": ["A starting distortion around a single atom was calculated for Se, and for no other element.", "The remaining notes are on the crystal's structure and ground state.", "The gap in r²SCAN+rVV10 is typically 20 to 30% too narrow, by our tests."], "caution": "The crystal's structure or ground state is in some doubt; see the notes after the results.", "values": {"trapping_energy_eV": 0.0}, "structure": {"cell": {"a": 4.084, "c": 20.106}, "sites": [["Mg", "3a", 0, 0, 0], ["Zn", "3a", 0, 0, 0.5001], ["Se", "3a", 0, 0, 0.1279], ["Se", "3a", 0, 0, 0.6216]], "relaxed_in": "r²SCAN+rVV10", "starting_structure": "a calculated one from the Alexandria database"}, "ground_state": {"method": "r²SCAN+rVV10", "program": "our DFT code", "energy_above_hull_meV_per_atom": 32, "magnetic_order": "none"}, "notes_on_the_results": {"notes": ["The supercell has 48 atoms, and its images lie 10.8 Å apart. In that cell, at one mean-value k-point, away from Γ, VASP relaxed four starting distortions with PBEsol, and then with r²SCAN+rVV10 the two lowest that stayed localised and the likeliest that didn't. In r²SCAN+rVV10, at that k-point, the undistorted cell's highest filled orbital is 85% on Se and 13% on Zn, counting only what lies within spheres about the atoms.", "No self-trapped hole was found. Held on a single Se (one with 1 Mg and 3 Zn neighbours), it costs 0.18 eV more than a free hole at the valence-band top, and is on the verge of spreading out. So the trapping energy is given as 0. A large polaron, wider than the cell, isn't ruled out.", "The remaining notes are on the crystal's structure and ground state.", "Another structure of this formula, one from Alexandria in space group Pna2_1, lies 8 meV per atom below the crystal."]}, "run_times": {"this_property": ["Our DFT code, r²SCAN single point, 2 runs (4 atoms): 5 s (108 k-points) and 8 s (500 k-points) on 4 vCPUs (AMD EPYC).", "Our DFT code, r²SCAN single point with band energies, 2 runs (4 atoms, 108 k-points): 4 s (bands at 3 k-points) and 6 s (bands at 68 k-points) on 4 vCPUs (AMD EPYC).", "Our DFT code, r²SCAN DFPT Γ-point phonons, permittivity and Born charges with their ground state (4 atoms, 196 k-points, further k-points of its own for the field's response): 30 s on 4 vCPUs (AMD EPYC).", "pydefect, finite-size charge corrections, 5 runs: 2 to 4 s each on 4 vCPUs (AMD EPYC), summing to 14 s."]}}